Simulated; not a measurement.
{"formula": "Sc3Fe2Ge3", "space_group": "Cmcm", "property": "a calculation that gave no result", "of": {"calculation": "magnetocrystalline anisotropy", "settings": {"functional": "r2SCAN", "self-consistent": false}}, "method": {"name": "magnetocrystalline anisotropy, for the crystal as relaxed in r²SCAN", "program": "dft"}, "notes": ["The remaining notes are on the crystal's structure and ground state.", "r²SCAN puts the magnetic metals Cr, Fe and Co too low in energy beside many of their compounds, so one that has been made can seem unstable, most of all where that element is among its competing phases.", "r²SCAN can give a metal moments that are too large, or that the real one lacks, and can choose the wrong order."], "structure": {"cell": {"a": 4.01, "b": 10.223, "c": 13.331}, "sites": [["Sc", "4c", 0, 0.1424, 0.25], ["Sc", "8f", 0, 0.4195, 0.1136], ["Fe", "8f", 0, 0.2797, 0.5856], ["Ge", "4c", 0, 0.8408, 0.25], ["Ge", "8f", 0, 0.112, 0.0432]], "relaxed_in": "r²SCAN", "starting_structure": "a calculated one from the Open Quantum Materials Database"}, "ground_state": {"method": "r²SCAN", "program": "dft", "energy_above_hull_meV_per_atom": 53, "magnetic_order": "antiferromagnetic"}, "notes_on_the_results": {"notes": ["The anisotropy is not settled, since the spins' response to spin–orbit coupling comes out unstable. An unstable response may be the method's fault, or the calculated collinear order may be no minimum."]}, "run_times": {"this_calculation": ["r²SCAN single point with force-theorem magnetic anisotropy, stopped by an error, 3 runs (16 atoms, 180 k-points, spin-polarised): 2.3 to 4.7 min each on 16 vCPUs (AMD EPYC), summing to 9.8 min."]}}